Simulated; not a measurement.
{"formula": "Li4CuNpO6", "space_group": "C2", "property": "refractive index and optical absorption", "method": {"name": "r²SCAN by independent particles, moved to HSE06's gap, without excitons, local fields, phonons or spin–orbit coupling", "program": "dft", "known_error": "We have no test on magnets, and in our tests on 54 other crystals with direct gaps over 1.2 eV, it missed the refractive index measured below the gap by 3% on average."}, "notes": ["Spin–orbit coupling, which is left out, splits a partly filled f shell, and may change the gap and this spectrum markedly.", "The onsets share the error of HSE06's gap. We have no test on such magnets, and in our tests on four magnetic dioxides of actinides HSE06 missed the measured gap by 0.3 eV on average.", "The remaining notes are on the crystal's structure and ground state.", "A partly filled 5f shell has several states in r²SCAN, and a calculation can end in one that is up to 0.1 eV per atom above the lowest, with another gap and another ranking of the magnetic orders.", "The ground state's moments on neptunium are the spins alone, without the orbital moments that spin–orbit coupling brings. The real moments on neptunium, and their order, may be quite different, or they may vanish.", "r²SCAN puts the filled 5f levels of neptunium too high and the empty ones too low, so the real gap may be much wider than r²SCAN's, as it was by 1.5 to 2 eV in our tests of three dioxides.", "r²SCAN can choose the wrong magnetic order, or give one to a crystal that really has none."], "caution": "Some of these results are doubtful; see the notes after them.", "values": {"refractive_index_at_long_wavelengths": 2.05, "electronic_permittivity": 4.22, "refractive_index_at_589_nm": 2.12, "refractive_index_at_589_nm_by_polarisation": {"at 32° from c": 2.02, "along b": 2.13, "at 16° from a": 2.21}, "birefringence_at_long_wavelengths": 0.165, "birefringence_at_589_nm": 0.19, "abbe_number": 20, "onset_of_direct_absorption_at_1_per_μm_eV": 3.14, "onset_above_band_gap_eV": 0.15, "onset_of_direct_absorption_at_10_per_μm_eV": 4.15, "direct_absorption_at_589_nm_per_μm": 0, "efficiency_of_an_ideal_solar_cell_0.5_μm_thick_by_direct_absorption_percent": 2.2}, "structure": {"cell": {"a": 5.121, "b": 9.269, "c": 5.107, "beta": 106.14}, "sites": [["Li", "2a", 0, 0, 0], ["Li", "2a", 0, 0.3004, 0], ["Li", "2a", 0, 0.6859, 0], ["Li", "2b", 0, 0.1691, 0.5], ["Cu", "2b", 0, 0.8262, 0.5], ["Np", "2b", 0, 0.5003, 0.5], ["O", "4c", 0.2411, 0.4983, 0.258], ["O", "4c", 0.2451, 0.8358, 0.2672], ["O", "4c", 0.2549, 0.158, 0.2543]], "relaxed_in": "r²SCAN", "starting_structure": "a calculated one from the Open Quantum Materials Database"}, "ground_state": {"method": "r²SCAN", "program": "dft", "energy_above_hull_meV_per_atom": 50, "magnetic_order": "antiferromagnetic"}, "notes_on_the_results": {"notes": ["Every transition is moved up by 2.11 eV, which makes the least direct gap 2.99 eV, as in HSE06. That is also its band gap.", "The transition across r²SCAN's least direct gap is forbidden or nearly so: its Kane energy 2|p|²/m is under 0.01 eV. No transition at that point up to 3.0 eV higher has a mean Kane energy of 1 eV.", "Some polarisation reaches 1 per μm at 3.12 eV, and at 3.66 eV all of them do, a spread of 0.55 eV. The first polarisation lies at 18° from a and the last nearly perpendicular to the bc plane, 27° apart. In between, the strongest absorption falls back to 0.30 per μm, at 3.34 eV.", "Up to 10 eV, the mean ε₂, smoothed by 0.1 eV, has 8 peaks, of which the lowest in energy and the most prominent are 0.26 at 3.2 eV, 3.1 at 4.8 eV, 3.5 at 5.9 eV and 3.7 at 8.7 eV.", "Sunlight (AM1.5G) offers 1.9 mA/cm² above the band gap of 2.99 eV, of which a film 500 nm thick on a mirror, with no reflection at its front, absorbs 0.9. With only the radiative loss of a perfect absorber with that gap, a film's efficiency would be 2.2%. That is as uncertain as the absorption near the edge.", "The shift exceeds the gap that it corrects, so the strength of the absorption near the edge is uncertain. Where that absorption is strong, the index is uncertain too, even at long wavelengths. In a magnet one shift for all transitions is crude, and those within an ion's own shell, which colour many such crystals, are missing. With Np, spin–orbit coupling could lower the edge by anything from almost nothing to about 1.2 eV, and no value from this spectrum is corrected for that. If p, d or f levels of Np form a band edge, spin–orbit coupling mixes them, which can brighten a weak or forbidden transition, though not one that parity forbids, and can shrink the spread between polarisations. r²SCAN misplaces the f levels of Np, so the transitions from or to them are unreliable."]}, "run_times": {"this_property": ["HSE06 single point with band energies, 2 runs (24 atoms, 30 k-points, bands at 4 k-points, spin-polarised): 6.2 min each on 16 vCPUs (Intel Xeon).", "PBEsol+U single point, 2 runs (24 atoms, 12 k-points, spin-polarised): 32 to 39 s each on 4 vCPUs (Intel Xeon).", "PBEsol+U search for the lowest filling of the orbitals (24 atoms, 12 k-points, spin-polarised, light settings): 41 s on 4 vCPUs (Intel Xeon).", "r²SCAN single point with independent-particle optics, 2 runs (24 atoms, 160 k-points, spin-polarised): 2.0 min (1 k-point for the optics, 54 empty bands) and 18 min (82 empty bands, k·p interpolation between the k-points) on 16 vCPUs (Intel Xeon).", "Together these used 8.8 vCPU-hours."]}}